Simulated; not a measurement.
{"formula": "SnSe2", "space_group": "P6_3mc", "property": "Mössbauer parameters", "of": {"nucleus": "119Sn"}, "method": {"name": "r²SCAN+rVV10", "program": "dft", "known_error": "In our tests its isomer shifts missed 27 measured ones by 0.12 mm/s on average, and its splittings were typically a quarter off, and too large for tin(II)."}, "notes": ["The parameters are for atoms at rest. Velocities are for the γ ray of 23.87 keV. The splitting has the sign of eQVzz, for the excited level's tabulated quadrupole moment Q of −132 mb (Stone, IAEA, INDC(NDS)-0833, 2021).", "The isomer shift is against CaSnO₃ or SnO₂, from the density at the nucleus by a straight line that is fitted to the measured shifts of 27 sites. How well it ranks similar crystals hasn't been tested.", "Spin–orbit coupling is left out, which can move the gradients at and beside Sn. In our tests it moved some heavy elements' by next to nothing, and Bi's in Bi₂Se₃ by over half."], "caution": "The crystal's structure or ground state is in some doubt; see the notes after the results.", "values": {"sites": {"Sn": {"isomer_shift_mm_per_s": 1.36, "quadrupole_splitting_mm_per_s": 0.0, "Vzz_1e21_V_per_m2": 0.017, "asymmetry": 0, "Vzz_axis": "along c"}}}, "structure": {"cell": {"a": 3.825, "c": 12.457}, "sites": [["Sn", "2b", "1/3", "2/3", 0], ["Se", "2a", 0, 0, 0.1267], ["Se", "2b", "1/3", "2/3", 0.3735]], "relaxed_in": "r²SCAN+rVV10", "starting_structure": "a calculated one from the Alexandria database"}, "ground_state": {"method": "r²SCAN+rVV10", "program": "dft", "energy_above_hull_meV_per_atom": 0, "magnetic_order": "none"}, "notes_on_the_results": {"notes": ["By Löwdin's projections, Sn's valence shell holds 1.26 s and 2.09 p electrons, of which the p orbital along the axis of Vzz holds 0.69 electrons, and the two across it 0.70 each on average. These counts move charge from anions to cations, so they compare only between sites with like neighbours, and to about 0.03 electron. In our tests an imbalance of under 0.2 electron followed the gradient poorly. In a few test crystals an s electron was worth about +3.6 mm/s of shift, and a p electron −0.4.", "The remaining notes are on the crystal's structure and ground state.", "At its size, the gap in r²SCAN+rVV10 is typically 20 to 40% too narrow, by our tests, and can be under half the real one."]}, "run_times": {"this_property": ["r²SCAN+rVV10 single point with electric field gradients (6 atoms, 300 k-points): 7 s on 4 vCPUs (AMD EPYC).", "r²SCAN+rVV10 single point (6 atoms, 300 k-points): 12 s on 4 vCPUs (AMD EPYC).", "Together these used 76 vCPU-seconds."]}}